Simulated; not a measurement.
{"film": "amorphous In–Ga–Zn oxide (In:Ga:Zn = 2:3:1)", "defect": "one H in an oxygen vacancy", "method": "Plane-wave PAW DFT in VASP 6.6.1, with the potentials In_d, Ga_d_GW, Zn, O and H, at 450 eV, in a periodic amorphous cell of about 72 metal atoms, made self-consistent at the one k-point (¼, ¼, ¼). Each run begins with a rough one in PBEsol, which in a charged cell gives a BRMIX warning, as it starts from neutral atoms. Every run is a single point at a structure that r²SCAN relaxed in our DFT code, in a cell that a learned potential had quenched. A defect's structure is a minimum from a search about one site. It needn't be the lowest there, nor its charge the stable one. The cell has one defect for about 100 O, and a uniform background cancels any charge. Its O are matched to the perfect film's by the least movement, which also names any vacant site, and a distance from the defect is from the nearest of that site and its H. r²SCAN and LAK are meta-GGAs, and HSE06 is a screened hybrid. A shift is a core electron's binding energy, as XPS sees it, less its element's mean in the perfect cell. An initial-state shift has no hole, and is that of the depth of r²SCAN's 1s level, for the metals too. A shift with the hole comes from the cost in total energy of taking an electron from one atom's O 1s, In 3d, Ga 2p or Zn 2p shell and out of the cell, while the valence electrons relax, without spin, and the atoms and the other core electrons are held. That cost less the 1s level's depth is set against its mean over eight O, or two atoms of that metal, drawn at random from the perfect cell, and the difference is added to the initial-state shift. A defect's cell is aligned with the perfect one on the levels of the half of the atoms that lie furthest from the defect. The atoms described are any hydroxyl's O, the nearest metal to any H on metal and, where electrons are trapped, the nearby metal or pair of metals whose spheres gain most s electrons in r²SCAN. Beside an H, those must also match the metals that hold the electrons in our DFT code. If that leaves no O or no metal, the most changed one is added, which is that within 4 Å whose 1s level the defect moves most, up or down. In, Ga and Zn count as bonded to O within 2.65, 2.35 and 2.5 Å, and to H within 2.45, 2.2 and 2.25, and H to O within 1.3.", "film's_making": "The film is modelled by 8 cubic, periodic and stoichiometric cells of 174 atoms, with no surface and no hydrogen of their own. A learned potential cooled each from a melt, at 10 K/ps from 1,900 to 700 K, at no pressure. r²SCAN relaxed the cells to zero pressure, though a cube keeps a shear stress of about 1 GPa, and aged them: it put a vacancy (neutral, and +2) or a proton at each O, or a hydride beside each metal atom, relaxed, undid that and relaxed again, and kept any form that was over 0.04 eV lower with no O–O or metal–metal bond. A wider search can still find lower ones. A sputtered or ALD film isn't made so, and its structure may differ.", "known_errors": "An initial-state shift can have the wrong sign beside a defect: in our first 450 or so defects, r²SCAN's hole added 0.4 to 1.0 eV at a hydroxyl, and took 0.3 to 1.0 eV from a metal with trapped electrons, 0.2 ± 0.1 from a hydride's metal and 0.1 ± 0.2 from an O beside a vacancy. Beside a charged defect that was alone, with no free carriers, the shifts would be roughly 0.2 eV higher for each positive charge and lower for each negative one, which can be 100% of them, and that isn't added. The few drawn atoms leave the zero of the shifts with a hole unsure by about 0.04 eV, or 8% of a shift of 0.5 eV. In five defects' cells, a cutoff of 600 eV or four k-points moved r²SCAN's shifts by at most 0.01 eV, or 2% of their mean size. Between gases, such shifts were within about 5% of those of PySCF with all electrons, though each metal had only two or three gases. No larger cell was tried, and no second code has repeated a film.", "lab_check": "Against hydroxyls' measured O 1s shifts in eight crystalline hydroxides and oxyhydroxides, r²SCAN's were 14% (0.16 eV) off on average, mostly too small, which passes our bar of 25%. LAK's and HSE06's were 12% off. In amorphous InGaZnO₄, ZnGa₂O₄ and ZnAl₂O₄, seven separations of O 1s from a metal's line, less the same in that metal's own oxide, were 92% (0.23 eV) off in r²SCAN, which misses that bar, though the sources themselves scatter by 0.1 to 0.3 eV. The shifts of metal–metal bonds in GaSe and InSe had the right sign and were 33% too small, but are too few for a test. No shift at a vacancy or a hydride was checked.", "series": "XPS shifts: single H atoms in oxygen vacancies in amorphous In–Ga–Zn oxide (In:Ga:Zn = 2:3:1)", "cell": {"name": "cell 2, site 93", "atoms_with_no_defect": "In24 Ga36 Zn12 O102", "side_Å": 12.98, "film's_density_g/cm³": 5.81}, "charge": "+1", "hydrogen_is": "H on metal", "metals_about_the_vacant_site_in_the_perfect_film": "InGa2", "atoms_within_4_Å_of_the_defect_or_described_below,_by_their_numbers_in_this_cell,_xyz_in_Å": "the vacant site: -0.16 -0.35 -0.39; H 173: 0.00 0.00 0.00; Ga 47: -0.35 -0.51 1.57; In 9: -0.57 1.54 -1.03; O 90: -0.30 0.06 -2.53; Ga 49: -1.02 -1.61 -2.29; O 86: -1.97 0.54 1.55; O 158: 1.01 -1.93 1.46; O 93: 0.93 0.54 2.43; O 110: -2.45 -1.56 -1.14; O 164: -0.35 2.87 0.65; O 130: -0.33 -3.13 -1.56; O 98: 3.12 -0.35 0.03; Ga 26: 2.53 -0.85 1.74; O 138: 1.56 2.25 -1.63; O 118: -2.66 1.49 -1.18; Zn 60: 1.04 2.39 1.98; Zn 61: 3.00 1.40 -0.50; Zn 66: -1.76 -3.43 -0.18; Ga 40: -3.57 -0.10 -1.25; O 141: -1.17 -1.44 3.02; In 17: 1.45 0.90 -3.32; O 171: 2.55 -2.87 -0.88; In 5: -2.29 2.59 1.71; O 123: 2.88 2.37 1.17", "atoms": [{"line": "O 1s of atom 110", "is": "the most changed O within 4 Å", "neighbours_(and_how_many_O_each_metal_has)": "Ga at 1.84 Å (4 O), Ga at 1.84 Å (4 O), Zn at 2.21 Å (4 O)", "from_the_defect_Å": 2.7, "in_the_perfect_film": "Ga at 1.83 Å (4 O), Ga at 1.86 Å (5 O), Zn at 2.24 Å (4 O)", "moved_from_there_Å": 0.17, "initial-state_shift_in_r²SCAN_eV": -0.18, "of_which_the_change_from_the_perfect_film_eV": 0.38, "shift_with_the_hole_eV": {"r²SCAN": -0.03, "LAK": -0.02, "HSE06": -0.05}}, {"line": "Ga 2p of atom 47", "is": "the nearest metal to an H on metal", "neighbours": "O at 1.87, 1.90, 1.93 and 1.97 Å; H at 1.69 Å; nearest metal Ga at 2.91 Å", "from_the_defect_Å": 1.69, "in_the_perfect_film": "O at 1.85, 1.90, 1.92, 1.96 and 2.02 Å; nearest metal Ga at 2.90 Å", "moved_from_there_Å": 0.16, "initial-state_shift_in_r²SCAN_eV": -0.07, "of_which_the_change_from_the_perfect_film_eV": 0.41, "shift_with_the_hole_eV": {"r²SCAN": -0.2, "LAK": -0.23, "HSE06": -0.22}}], "other_atoms_within_4_Å": {"columns": "the atom (and its neighbours), its distance from the defect in Å, its initial-state shift in r²SCAN, and the change in that from the perfect film, in eV", "rows": ["In 9 (5 O and 1 H, was 6 O) 1.94 0.40 0.36", "O 90 (In2Ga, was In3Ga) 2.19 0.18 0.12", "Ga 49 (4 O, was 5 O) 2.44 -0.18 0.27", "O 86 (In2Ga) 2.56 -0.47 0.20", "O 158 (Ga3) 2.63 -0.46 0.26", "O 93 (Ga2Zn2) 2.66 0.10 0.00", "O 164 (In3Zn) 2.96 0.62 0.05", "O 130 (Ga2Zn) 3.03 -0.25 0.31", "O 98 (Ga2Zn) 3.14 -0.29 0.07", "Ga 26 (5 O) 3.18 -0.23 0.11", "O 138 (In2GaZn) 3.19 0.49 -0.06", "O 118 (In2Ga) 3.20 0.04 0.04", "Zn 60 (4 O) 3.27 0.23 -0.04", "Zn 61 (4 O) 3.35 -0.09 -0.01", "Zn 66 (4 O) 3.48 -0.26 0.04", "Ga 40 (4 O) 3.53 -0.16 0.08", "O 141 (InGa2) 3.54 -0.09 0.08", "In 17 (6 O) 3.57 -0.12 -0.06", "O 171 (Ga3) 3.73 -0.81 0.02", "In 5 (5 O) 3.86 0.28 0.09", "O 123 (InGaZn2) 3.91 0.23 0.03"]}, "initial-state_shifts_in_r²SCAN_of_the_cell's_101_O": {"mean_change_from_the_perfect_film_of_the_13_within_4_Å_eV": 0.12, "greatest_eV": {"here": 1.01, "at_the_same_sites_in_the_perfect_film": 1.0}, "number_over_+0.8_eV": {"here": 1, "at_the_same_sites_in_the_perfect_film": 1}}, "rough_addition_to_the_shifts_beside_the_defect_if_it_were_alone,_with_no_background_or_free_carriers,_as_a_point_charge_in_the_film's_calculated_static_permittivity_eV": 0.2, "mean_seconds_for_one_hole_on_16_vCPUs,_with_the_last_two_starting_from_r²SCAN's_orbitals": {"the start in PBEsol": 272, "r²SCAN": 478, "LAK": 637, "HSE06": 2918}, "run_times": ["r²SCAN ground state, with core levels and field gradients, in VASP, 2 runs (174 atoms): 604 to 697 s each on 16 vCPUs (AMD EPYC, Intel Xeon).", "single points with a core hole in r²SCAN, then LAK, then HSE06, in VASP, 2 runs (174 atoms): 4,004 to 4,610 s each on 16 vCPUs (AMD EPYC, Intel Xeon).", "LAK ground state, with core levels and field gradients, in VASP (174 atoms): 793 s on 16 vCPUs (Intel Xeon).", "HSE06 ground state, with core levels and field gradients, in VASP (174 atoms): 3,717 s on 16 vCPUs (AMD EPYC)."]}